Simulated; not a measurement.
{"formula": "ScSe", "space_group": "Fm-3m", "property": "shifts of the vibrations at Γ with pressure", "method": {"name": "harmonic modes at Γ, from force constants by perturbation theory in r²SCAN, in cells with 2% less and more volume, with the shape and atoms relaxed", "program": "The DFT code, with our own scripts for the modes and their slopes", "known_error": "In our only test on a metal, Sb, the slope was nearly twice the measured one, while in 14 insulators without moments, half of 62 measured slopes, all under 10 cm⁻¹ per GPa, were met within 0.4."}, "notes": ["A Grüneisen parameter is −d ln ν/d ln V, and a slope is that times the frequency over the bulk modulus, both at zero pressure and 0 K.", "In our tests, two codes' Grüneisen parameters differed by up to 0.15 for lines above 170 cm⁻¹, and mostly by up to 0.4 for those from 90 to 150, and none under 90 was compared.", "The k-points can move a metal's low modes far: in our tests a denser mesh raised one by half in one metal, and made a large imaginary one real in another.", "The remaining notes are on the crystal's structure and ground state.", "A real form can lie above another if it is made at high pressure or temperature. DFT can also misrank two forms, as r²SCAN puts rutile above anatase, and hcp Co above bcc."], "caution": "Some of these results are doubtful; see the notes after them.", "structure": {"cell": {"a": 5.46}, "sites": [["Sc", "4a", 0, 0, 0], ["Se", "4b", 0.5, 0.5, 0.5]], "relaxed_in": "r²SCAN", "starting_structure": "a measured one from the Crystallography Open Database"}, "values": {"highest_mode_slope_cm-1_per_GPa": 5.6, "highest_mode_gruneisen_parameter": 2.07, "least_gruneisen_parameter_of_modes_from_50_cm-1": 2.07, "modes": [{"frequency_cm-1": 238, "symmetry": "T1u", "allowed_in": "infrared", "gruneisen_parameter": 2.07, "slope_cm-1_per_GPa": 5.6, "kinetic_energy_and_motion": "Sc 64%, Se 36%"}], "bulk_modulus_GPa": 88}, "ground_state": {"method": "r²SCAN", "program": "dft", "energy_above_hull_meV_per_atom": 33, "magnetic_order": "none"}, "notes_on_the_results": {"notes": ["If it's really a metal, free electrons largely hide the infrared lines.", "A separate calculation of its harmonic spectrum, by frozen waves, found no imaginary mode at its own wavevectors.", "The remaining notes are on the crystal's structure and ground state.", "The crystal lies 33 meV per atom above another structure of this formula, one built by analogy with a form of ScTe, in space group P6_3/mmc."]}, "run_times": {"this_property": ["r²SCAN relaxation in a fixed cell, 3 runs (2 atoms, 17×17×17 k-mesh, 1 step): 8 to 9 s each on 4 vCPUs (AMD EPYC), summing to 25 s.", "r²SCAN DFPT Γ-point phonons with their ground state, 3 runs (2 atoms, 17×17×17 k-mesh): 28 to 30 s each on 16 vCPUs (AMD EPYC), summing to 87 s.", "Together these used 25 vCPU-minutes."]}}